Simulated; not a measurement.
{"material": "amorphous SiO₂/largely crystalline HfO₂ with an oxide layer of Ce", "family": "dipole layers between amorphous silica and largely crystalline hafnia", "design": {"dopant": "Ce", "codopant": null, "share": 50}, "added_cations_1e14_per_cm2": {"Ce": 7.26}, "method": "Learned potentials made this structure. NEP89 quenched the two films, and PET-MAD relaxed them, and then, with every mass set to 25 u, melted the middle of the stack at 5000 K, held it at 3200 K for 4.5 ps, cooled it to 1400 K in 9 ps and then to 100 K, and relaxed it. r²SCAN at 500 eV (PAW, Γ point, dipole correction) then relaxed it for up to 12 steps, towards 0.12 eV/Å. Atoms tagged 0 stayed where the potentials put them, and those tagged 2 moved as one body. The undoped stacks' and crystalline oxides' values were calculated beforehand in the DFT code, with the same PAW files. A threshold shift is the vacuum step of a blank, which is the same stack with a layer of HfO₂, less this stack's.", "check_against_measurements": "This method missed its check: for six elements, differences between mean shifts were 0.32 V off, where 0.25 was allowed and predicting no change gives 0.44. That supports a large change's direction, and not its size. The other quantities are unchecked. No measured shift was compared for Ce.", "limits": "There is no silicon channel, gate metal or fixed charge, and the layer was put at the interface by hand. The potentials have no explicit long-range electrostatics. PET-MAD's energies favour large dipoles more than r²SCAN's do, so it probably exaggerates differences between layers. The slab's free faces can set its gap. The melt's height is fixed by an assumed volume for each oxide, which the added thickness mostly repeats.", "note": "This is one small glass. Its step scatters from glass to glass by 0.6 to 1.2 V, depending on the layer, so only the mean of many is a prediction. A state's shares are as the DFT code divides it among the atoms, and another division would give other shares.", "zero_of_the_shifts": "The blank only adds HfO₂ to HfO₂, which should shift nothing, yet its vacuum step lies 0.26 ± 0.05 V from that of the stack with no layer, for an unknown cause. So the zero of these shifts is unsure by about that much, and those from the blank were mostly more negative than the measured ones.", "threshold_shift_of_all_cells_V": {"mean": -0.481, "standard_error": 0.057, "cells": 124, "mean_from_the_stack_with_no_layer": -0.22}, "r2SCAN": {"vacuum_step_hafnia_less_silica_eV": -0.516, "slab_gap_eV": 1.046, "highest_filled_state_shares": {"Si": 0.0, "O": 0.95, "Hf": 0.05, "Ce": 0.0}, "lowest_empty_state_shares": {"Si": 0.0, "O": 0.05, "Hf": 0.0, "Ce": 0.95}, "threshold_shift_V": -1.089, "largest_force_left_eV_per_angstrom": 1.473, "dopants": {"Ce": {"effective_coordination_number": 5.48, "oxygen_bond_angstrom": 2.248, "share_of_its_oxygens_on_Si": 0.35, "share_of_its_oxygens_on_Hf": 0.65}}, "Si_O_Si_bridges": 42, "oxygens_on_one_Si": 12, "O_O_bonds": 0}, "structure_from_the_learned_potentials": {"cell_angstrom": [10.5, 10.5, 30.0], "elements": "Si Si O O Si O O Si O Si Si Si O O O O Si Si O O O O Si O O O O O Si O Si O O O O O Si O Si O Si O O O O O O O O O Si O Si Si Si Si O Si O O O O O Si Si O O O O O O Si O Hf O Hf O O O O O O O O O Hf O Hf Hf O O O O O O Hf Hf O Hf Hf O O O O O O Hf Hf O Hf Hf Hf O O Hf O Hf O O Hf O Hf O O Hf Hf O Hf O O O O O O Hf O O O O Hf O Hf O O O O Ce Ce Ce O O Ce O Ce O O O Ce O Ce O Ce O O O O O O", "tags": "011000010001101000101101010110100101011010111000000101110001111011010101222121111121211212211212111121122221112122212222222212112221112211221111111111111111111111111111", "positions_angstrom": [[4.136, 7.156, 6.682], [8.276, 8.533, 13.961], [7.52, 3.406, 11.411], [8.192, 3.64, 9.001], [0.783, 10.255, 6.334], [3.46, 0.611, 9.366], [5.888, 6.121, 8.901], [4.544, 4.51, 12.977], [10.328, 5.417, 8.279], [1.398, 2.364, 6.828], [1.23, 7.497, 6.253], [9.856, 6.228, 14.146], [8.065, 8.185, 12.287], [1.045, 3.868, 6.404], [1.867, 4.093, 9.759], [9.166, 0.664, 9.199], [3.33, 0.616, 7.759], [4.938, 7.411, 9.298], [5.569, 5.695, 13.431], [4.761, 0.127, 7.22], [9.828, 1.915, 18.879], [7.129, 6.707, 17.567], [5.347, 4.935, 7.879], [3.454, 2.498, 10.932], [4.253, 4.158, 8.788], [9.552, 7.769, 14.611], [7.31, 9.97, 7.435], [1.366, 6.647, 10.238], [8.812, 7.045, 11.339], [4.71, 5.647, 6.563], [8.26, 4.41, 10.43], [0.608, 2.029, 8.209], [0.932, 1.259, 5.699], [0.934, 0.022, 10.315], [3.703, 7.352, 8.241], [3.884, 4.898, 11.453], [5.804, 9.42, 7.504], [5.769, 1.464, 10.783], [0.656, 3.813, 10.808], [8.168, 1.87, 7.054], [0.124, 1.218, 9.556], [9.794, 10.191, 6.931], [8.414, 10.08, 14.355], [9.645, 0.11, 12.213], [7.373, 1.352, 12.915], [0.265, 6.257, 5.81], [1.03, 7.616, 7.883], [5.348, 8.243, 6.435], [2.071, 10.156, 7.352], [5.714, 8.797, 9.007], [7.937, 3.423, 7.427], [0.058, 2.333, 10.706], [8.584, 0.428, 7.678], [4.168, 1.045, 10.785], [3.43, 3.926, 10.186], [0.735, 10.438, 11.95], [6.418, 3.913, 7.25], [10.377, 4.962, 6.717], [2.784, 7.264, 5.825], [4.564, 7.483, 10.874], [9.734, 1.995, 14.124], [7.73, 5.905, 10.882], [9.832, 4.693, 10.629], [0.256, 6.779, 9.048], [6.494, 2.314, 11.986], [9.92, 6.496, 12.456], [2.973, 2.084, 7.129], [9.521, 7.49, 9.919], [0.846, 8.879, 5.483], [1.228, 4.182, 12.258], [8.918, 4.305, 6.472], [8.832, 0.857, 13.427], [3.521, 0.291, 24.453], [10.141, 7.289, 22.989], [6.007, 2.04, 22.689], [8.732, 5.586, 20.402], [6.004, 5.539, 22.696], [4.648, 7.316, 20.864], [7.384, 4.073, 19.98], [9.823, 3.794, 20.825], [2.104, 3.774, 20.431], [2.094, 0.313, 20.768], [0.755, 9.038, 22.697], [1.935, 9.313, 18.764], [0.753, 5.54, 22.703], [3.768, 8.84, 16.561], [4.518, 2.082, 18.852], [2.228, 2.04, 24.081], [5.876, 0.313, 19.039], [8.769, 3.788, 24.458], [8.73, 2.045, 22.494], [1.517, 3.447, 16.321], [9.863, 0.276, 20.906], [3.483, 2.046, 22.497], [7.383, 0.351, 20.625], [10.14, 3.789, 22.986], [3.229, 2.067, 20.424], [8.665, 5.295, 14.63], [2.883, 10.443, 13.832], [8.392, 2.121, 20.298], [6.005, 9.038, 22.694], [9.84, 9.204, 18.848], [1.939, 1.796, 18.655], [3.481, 9.037, 22.501], [3.519, 3.789, 24.456], [8.727, 5.538, 22.501], [2.227, 5.538, 24.086], [3.246, 8.989, 20.37], [3.303, 4.471, 14.022], [8.467, 9.07, 20.357], [2.226, 9.038, 24.084], [0.621, 0.288, 19.346], [8.769, 0.292, 24.448], [8.768, 7.289, 24.459], [7.476, 9.038, 24.082], [9.9, 7.328, 20.822], [10.144, 0.29, 22.981], [6.328, 3.788, 24.507], [3.478, 5.538, 22.499], [7.478, 2.04, 24.078], [3.518, 7.288, 24.454], [4.893, 0.29, 22.983], [6.33, 0.291, 24.507], [1.078, 3.788, 24.513], [3.384, 5.481, 20.326], [7.476, 5.538, 24.084], [0.856, 5.734, 14.445], [5.845, 3.688, 18.601], [1.08, 0.29, 24.507], [1.078, 7.291, 24.517], [6.328, 7.29, 24.51], [2.142, 5.415, 18.466], [4.641, 0.189, 20.693], [4.808, 0.116, 17.166], [4.89, 3.789, 22.982], [8.73, 9.035, 22.499], [4.602, 3.747, 20.855], [7.408, 7.166, 20.437], [0.756, 2.041, 22.694], [4.89, 7.287, 22.983], [6.903, 7.9, 14.526], [5.952, 7.328, 19.051], [6.978, 9.138, 18.874], [2.165, 7.226, 20.362], [4.393, 8.618, 18.648], [7.025, 1.922, 18.726], [0.656, 3.727, 18.728], [1.174, 3.057, 14.168], [5.234, 7.917, 12.957], [4.416, 9.256, 14.548], [5.374, 3.112, 12.854], [6.792, 5.79, 15.763], [4.617, 6.919, 16.207], [2.959, 5.505, 16.197], [4.904, 5.53, 18.955], [2.118, 7.506, 16.776], [2.429, 10.208, 15.868], [0.785, 7.412, 18.632], [3.113, 1.817, 14.578], [3.367, 1.785, 16.745], [9.886, 5.564, 18.713], [1.886, 6.598, 12.27], [1.47, 9.158, 12.645], [3.311, 7.206, 13.514], [6.777, 4.083, 16.92], [1.475, 1.132, 12.792], [3.978, 0.033, 12.03], [4.186, 3.807, 16.909]]}, "structure_after_r2SCAN": {"cell_angstrom": [10.5, 10.5, 30.0], "elements": "Si Si O O Si O O Si O Si Si Si O O O O Si Si O O O O Si O O O O O Si O Si O O O O O Si O Si O Si O O O O O O O O O Si O Si Si Si Si O Si O O O O O Si Si O O O O O O Si O Hf O Hf O O O O O O O O O Hf O Hf Hf O O O O O O Hf Hf O Hf Hf O O O O O O Hf Hf O Hf Hf Hf O O Hf O Hf O O Hf O Hf O O Hf Hf O Hf O O O O O O Hf O O O O Hf O Hf O O O O Ce Ce Ce O O Ce O Ce O O O Ce O Ce O Ce O O O O O O", "tags": "011000010001101000101101010110100101011010111000000101110001111011010101222121111121211212211212111121122221112122212222222212112221112211221111111111111111111111111111", "positions_angstrom": [[4.136, 7.156, 6.682], [8.41, 8.396, 13.986], [7.66, 3.326, 11.443], [8.192, 3.64, 9.001], [0.783, 10.255, 6.334], [3.46, 0.611, 9.366], [5.888, 6.121, 8.901], [4.678, 4.283, 12.932], [10.328, 5.417, 8.279], [1.398, 2.364, 6.828], [1.23, 7.497, 6.253], [10.076, 6.151, 14.049], [8.122, 8.062, 12.322], [1.045, 3.868, 6.404], [1.934, 4.041, 9.705], [9.166, 0.664, 9.199], [3.33, 0.616, 7.759], [4.938, 7.411, 9.298], [5.732, 5.408, 13.478], [4.761, 0.127, 7.22], [9.695, 1.624, 18.305], [7.351, 5.904, 18.006], [5.347, 4.935, 7.879], [3.518, 2.455, 10.935], [4.253, 4.158, 8.788], [9.746, 7.681, 14.572], [7.31, 9.97, 7.435], [1.388, 6.582, 10.198], [8.896, 6.982, 11.338], [4.71, 5.647, 6.563], [8.31, 4.36, 10.435], [0.608, 2.029, 8.209], [0.932, 1.259, 5.699], [0.936, -0.103, 10.14], [3.703, 7.352, 8.241], [4.053, 4.807, 11.43], [5.804, 9.42, 7.504], [5.87, 1.507, 10.557], [0.713, 3.768, 10.731], [8.168, 1.87, 7.054], [0.144, 1.175, 9.523], [9.794, 10.191, 6.931], [8.481, 9.957, 14.311], [9.726, -0.218, 12.116], [7.469, 1.077, 12.648], [0.265, 6.257, 5.81], [1.03, 7.616, 7.883], [5.348, 8.243, 6.435], [2.071, 10.156, 7.352], [5.714, 8.797, 9.007], [7.937, 3.423, 7.427], [0.157, 2.26, 10.713], [8.584, 0.428, 7.678], [4.29, 1.045, 10.685], [3.485, 3.875, 10.179], [0.796, 10.181, 11.756], [6.418, 3.913, 7.25], [10.377, 4.962, 6.717], [2.784, 7.264, 5.825], [4.537, 7.417, 10.865], [9.79, 1.817, 13.877], [7.788, 5.851, 10.912], [9.883, 4.635, 10.586], [0.256, 6.779, 9.048], [6.623, 2.174, 11.853], [10.059, 6.45, 12.382], [2.973, 2.084, 7.129], [9.535, 7.486, 9.915], [0.846, 8.879, 5.483], [1.316, 4.174, 12.152], [8.918, 4.305, 6.472], [8.905, 0.638, 13.261], [3.361, 0.017, 23.885], [9.981, 7.015, 22.421], [5.847, 1.765, 22.121], [8.435, 5.379, 19.653], [5.845, 5.264, 22.128], [4.46, 7.031, 20.32], [7.203, 3.677, 19.653], [9.665, 3.563, 20.176], [1.953, 3.487, 19.91], [1.907, 0.04, 20.253], [0.596, 8.763, 22.129], [1.826, 9.064, 18.227], [0.594, 5.266, 22.134], [3.934, 8.604, 16.206], [4.424, 1.714, 18.423], [2.068, 1.766, 23.513], [5.798, -0.021, 18.598], [8.61, 3.514, 23.89], [8.57, 1.77, 21.926], [1.529, 3.154, 15.944], [9.717, -0.01, 20.332], [3.323, 1.772, 21.929], [7.248, 0.034, 20.084], [9.981, 3.515, 22.418], [3.054, 1.77, 19.909], [8.922, 5.177, 14.545], [3.04, 10.228, 13.512], [8.275, 1.847, 19.764], [5.846, 8.764, 22.126], [9.734, 8.916, 18.26], [1.826, 1.5, 18.143], [3.322, 8.763, 21.932], [3.359, 3.514, 23.888], [8.568, 5.264, 21.933], [2.067, 5.264, 23.518], [3.063, 8.773, 19.864], [3.395, 4.221, 13.895], [8.358, 8.768, 19.815], [2.067, 8.763, 23.516], [0.467, 0.009, 18.778], [8.61, 0.017, 23.88], [8.608, 7.015, 23.891], [7.316, 8.763, 23.514], [9.732, 7.035, 20.154], [9.984, 0.015, 22.413], [6.168, 3.514, 23.939], [3.318, 5.264, 21.931], [7.318, 1.766, 23.51], [3.358, 7.014, 23.886], [4.734, 0.015, 22.415], [6.171, 0.017, 23.939], [0.918, 3.513, 23.945], [3.181, 5.21, 19.798], [7.316, 5.263, 23.516], [1.078, 5.689, 14.314], [5.682, 3.379, 18.284], [0.921, 0.016, 23.939], [0.918, 7.017, 23.949], [6.168, 7.015, 23.942], [2.01, 5.154, 17.979], [4.482, -0.078, 20.216], [4.905, -0.106, 16.653], [4.73, 3.514, 22.414], [8.57, 8.761, 21.931], [4.464, 3.475, 20.244], [7.185, 7.016, 20.204], [0.596, 1.767, 22.126], [4.731, 7.013, 22.415], [7.111, 7.665, 14.585], [5.804, 7.053, 18.733], [6.91, 8.764, 18.307], [2.003, 6.98, 19.836], [4.369, 8.536, 18.274], [6.885, 1.645, 18.224], [0.506, 3.443, 18.207], [1.279, 2.815, 13.89], [5.477, 7.595, 12.925], [4.659, 9.077, 14.214], [5.495, 2.889, 12.774], [7.081, 5.55, 15.758], [5.018, 6.778, 16.14], [3.193, 5.291, 16.002], [4.691, 5.294, 18.418], [2.386, 7.234, 16.394], [2.523, 9.906, 15.467], [0.663, 7.14, 18.121], [3.223, 1.582, 14.234], [3.355, 1.472, 16.395], [9.842, 5.291, 18.082], [2.093, 6.49, 12.178], [1.632, 8.911, 12.358], [3.515, 6.964, 13.508], [6.747, 3.794, 16.54], [1.537, 0.863, 12.585], [4.204, -0.037, 11.849], [4.204, 3.475, 16.604]]}, "run_times": ["melt and quench of 2 cells with the learned potential PET-MAD, 64 runs (168 atoms): 2,114 to 5,692 s each on 4 vCPUs (AMD EPYC, Intel Xeon).", "r²SCAN relaxation, 128 runs (168 atoms): 595 to 18,327 s each on 16 vCPUs (AMD EPYC, Intel Xeon).", "HSE06 single point, 4 runs (168 atoms): 548 to 1,435 s each on 16 vCPUs (AMD EPYC, Intel Xeon)."]}